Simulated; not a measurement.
{"material": "amorphous La₅₀Zr₅₀ oxynitride with 30% N", "nominal_atomic_percent": {"La": 19.83, "N": 18.1, "O": 42.24, "Zr": 19.83}, "how_its_cells_were_made": "The learned potential PET-MAD-S 1.6 cooled 6 melts of about 100 atoms (starting temperature 4100 to 4400 K) at 90 to 98 K/ps, with its pressure corrected to DFT's, to 45% of their starting temperature, and then to 300 K in a few ps. VASP, in r²SCAN+rVV10 without spin, then relaxed each glass's atoms and volume at 0 K. Springs kept the hot anions from pairing. So fast a quench leaves more disorder than a real glass has, and the composition may really crystallise or unmix.", "cell": "Number 4 of 6. One cell's values scatter about the glass's.", "atoms_in_the_cell": {"La": 20, "N": 18, "O": 43, "Zr": 20}, "structure": {"method": "A learned potential's quench, last relaxed in r²SCAN+rVV10 by our DFT code.", "cubic_cell_side_angstrom": 11.576, "positions_angstrom": {"La": [[11.1, 1.49, 8.49], [6.6, 4.51, 1.83], [4.14, 6.74, 0.56], [2.94, 3.17, 7.51], [11.57, 1.87, 4.67], [9.16, 4.25, 7.18], [2.19, 4.35, 2.23], [4.3, 2.26, 0.01], [7.79, 7.1, 4.35], [9.57, 10.21, 10.33], [8.12, 2.44, 4.24], [9.86, 10.17, 6.0], [2.19, 10.6, 2.81], [1.13, 7.28, 4.26], [7.67, 7.63, 0.61], [2.04, 10.96, 6.3], [5.71, 10.14, 6.27], [3.98, 7.23, 6.98], [5.91, 4.67, 9.4], [0.25, 7.32, 0.77]], "N": [[3.16, 0.13, 0.92], [0.54, 8.87, 2.62], [1.69, 4.29, 9.14], [3.51, 9.78, 8.08], [7.17, 5.63, 7.17], [11.15, 1.97, 11.01], [4.53, 2.46, 9.23], [8.67, 7.82, 9.94], [1.88, 5.71, 0.01], [2.12, 0.41, 9.45], [10.48, 5.07, 0.03], [8.95, 0.48, 2.69], [0.32, 5.79, 2.67], [9.87, 6.42, 7.74], [3.96, 0.72, 6.56], [5.05, 10.95, 10.35], [8.88, 3.07, 1.41], [1.74, 6.75, 7.29]], "O": [[3.91, 9.05, 2.05], [6.33, 0.01, 7.93], [9.91, 3.92, 4.35], [9.72, 1.79, 6.29], [5.48, 11.51, 4.19], [3.31, 8.9, 4.96], [6.01, 6.94, 2.4], [8.09, 8.6, 6.37], [6.3, 2.16, 2.58], [8.9, 0.65, 11.41], [4.23, 3.44, 5.06], [6.29, 5.85, 11.42], [8.72, 6.15, 2.33], [0.02, 2.91, 2.4], [5.3, 6.58, 5.14], [5.97, 8.35, 8.11], [8.28, 4.85, 9.7], [1.03, 1.68, 6.72], [4.32, 4.29, 1.21], [0.21, 0.04, 1.68], [4.48, 4.91, 7.37], [7.08, 4.65, 4.21], [0.27, 10.48, 10.73], [8.94, 9.39, 3.73], [4.13, 6.67, 9.51], [11.06, 8.15, 5.64], [0.22, 7.31, 9.7], [3.16, 6.48, 3.02], [11.52, 11.1, 4.56], [6.56, 10.99, 1.57], [2.03, 2.69, 0.29], [7.78, 11.48, 5.48], [6.85, 2.78, 11.31], [8.56, 2.28, 8.85], [6.99, 2.78, 6.35], [6.32, 9.01, 4.12], [5.6, 8.58, 11.51], [9.71, 9.16, 0.92], [2.85, 8.72, 10.66], [2.44, 1.0, 4.17], [10.61, 3.83, 9.19], [0.38, 9.75, 7.83], [9.36, 11.29, 8.14]], "Zr": [[4.35, 0.49, 8.73], [11.57, 7.64, 7.52], [7.36, 10.76, 3.52], [7.9, 1.08, 7.4], [2.09, 6.2, 9.51], [0.63, 3.92, 10.84], [4.75, 8.98, 9.62], [5.85, 4.6, 5.83], [9.92, 6.15, 9.82], [10.38, 1.57, 1.38], [4.58, 7.84, 3.6], [7.87, 7.41, 7.93], [4.3, 1.46, 4.71], [1.76, 9.92, 9.41], [4.81, 10.39, 0.72], [7.43, 1.3, 1.07], [10.2, 4.68, 2.37], [9.06, 3.24, 10.69], [1.37, 0.68, 11.42], [10.49, 10.08, 2.54]]}}, "density": {"method": "The volume that VASP's r²SCAN+rVV10 gave after the learned potential's quench.", "known_error": "It was 4% from the measured density (root mean square) in 45 oxide glasses and dense films.", "g_per_cm3": 5.93}, "thermal_conductivity": {"method": "Calculated by the harmonic theory of Allen and Feldman, in r²SCAN+rVV10 without spin, by our plane-wave PAW DFT code. That relaxed the cell's atoms again at its volume, to 0.003 eV/Å, and found its force constants by perturbation theory, at 500 eV and Γ. They were interpolated to 4×4×4 wavevectors, with the long-ranged forces of the Born charges. A mode's diffusivity sums its couplings to the others by the heat flux, and we gave that sum's delta function a Gaussian's standard deviation of 0.93 meV, which is four spacings of the lower half of the modes. The modes have Bose–Einstein statistics, and the structure is frozen at every temperature. Anharmonicity, the long free paths of sound waves, any electrons' heat and a film's interfaces are left out.", "known_error": "It usually reads low, and it failed its check on films. For about 55 bulk oxide glasses at room temperature, it gave a median 0.8 of the measured value, and 0.65 to 1.1 for eight in ten. About a quarter of those were measured as diffusivities, which we multiplied by our own heat capacities. For 19 oxide and nitride films the median was 0.8 too, but that range was 0.5 to 1.6, and it predicted the changes between one laboratory's films no better than assuming none. In–Zn and In–Ga–Zn oxides read 0.45 to 0.75, and no oxide of Hf or Zr could be checked. Other temperatures are nearly unchecked, and the cold values can be much lower still, as Si₃N₄'s was at 100 K.", "at_300_k_w_per_m_k": 0.768, "along_x_y_and_z_at_300_k_w_per_m_k": [0.77, 0.755, 0.78], "by_temperature_w_per_m_k": {"100 K": 0.402, "150 K": 0.55, "200 K": 0.652, "250 K": 0.721, "300 K": 0.768, "400 K": 0.824, "500 K": 0.854, "600 K": 0.872}}, "dielectric_response": {"method": "Perturbation theory in r²SCAN+rVV10 by our DFT code, on a shifted 2×2×2 mesh, with the ions' part from the harmonic modes at Γ. One soft mode can dominate that part in a cell.", "known_error": "These weren't themselves checked against measurements. In 356 oxide cells both constants were a median 2% above those of a method in VASP, whose static constant erred by about 25% against measured oxides. That one was 1.6 to 1.8 times too high for five of nine films with much La or Zr, and only 0.4 to 0.6 of the four highest measured constants, those of Nb₂O₅, SrTa₂O₆, LaLuO₃ and a bismuth borate.", "electronic_dielectric_constant": 5.42, "static_dielectric_constant": 28.7, "mean_born_charges_e": {"La": 4.17, "N": -3.32, "O": -2.77, "Zr": 4.79}}, "run_times": ["r²SCAN+rVV10 relaxation, perturbation theory with a field and Allen–Feldman sums in our DFT code (101 atoms): 654 s on 16 vCPUs (AMD EPYC)."]}